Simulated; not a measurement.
{"formula": "CdSe", "space_group": "P6_3mc", "property": "an insulator's band gap by Slater's half-occupation idea, a semilocal stand-in for GW", "method": {"name": "the DFT-1/2 method, starting from the crystal as relaxed in r²SCAN+rVV10", "program": "VASP 6.6.1; Quantum ESPRESSO 7.5 for the free atoms' tabulated potentials", "run_in": "PBEsol-1/2", "in_general": "Ferreira, Marques and Teles's method (2008) adds to PBEsol the change in an atom's potential on losing half an electron, cut off to give the widest gap. It is self-consistent, without spin–orbit coupling. Against Tran and Blaha's measured gaps (2017), ours average 0.3 eV too wide for 32 semiconductors (at worst 1.0), and too narrow for five wide-gap oxides (0.5), seven wide-gap halides (1.0), and copper(I) oxide and halides (0.9). Quantum ESPRESSO's atomic code gives that change in the potential, and VASP the levels. Our own scripts trim the change, add it to the PAW data, choose the shells and radii, and find the band edges.", "caveats": ["Its base functional and its rule for d shells were kept here partly because the alternatives overshot measured gaps further, and this crystal may have been among those compared."]}, "caution": "Some of these results are doubtful; see the notes after them.", "structure": {"cell": {"a": 4.317, "c": 7.041}, "sites": [["Cd", "2b", "1/3", "2/3", 0], ["Se", "2b", "1/3", "2/3", 0.3759]], "relaxed_in": "r²SCAN+rVV10", "starting_structure": "a measured one from the Crystallography Open Database"}, "values": {"band_gap_in_PBEsol-1/2_in_eV": 2.01, "excess_of_the_least_direct_gap_over_the_band_gap_in_PBEsol-1/2_in_eV": 0}, "notes_on_the_results": {"notes": ["Band gap in PBEsol-1/2, by VASP, on the structure that r²SCAN+rVV10 gave: 2.01 eV, direct, at Γ.", "In plain PBEsol, the valence top's projection on the atoms' orbitals is 80% Se p and 15% Cd d. Half an electron was taken from Se 4p.", "The radius was scanned on a coarser k-mesh, where plain PBEsol gives a gap of 0.50 eV. With Se 4p's potential cut off at 1.66, 1.94 and 2.27 Å, the gap is 1.68, 1.99 and 1.89 eV, so 2.02 Å was taken, at the peak of a curve through those.", "With the correction, Cd 4d holds 20% of the top on that mesh, short of the quarter from which a shell is corrected. Correcting it too would give 2.40 eV there, in place of 2.01. That threshold is only a convention, and a like crystal may fall on its other side.", "With the correction, the projection is 76% Se p and 20% Cd d at the valence top, and 64% Cd s and 35% Se s at the conduction bottom. Only 59% of the bottom projects on the atoms' orbitals, so much of it lies outside their spheres, which those shares don't show.", "Band gap in r²SCAN+rVV10 itself, by our DFT code in the ground state: 1.09 eV, direct, at Γ."]}, "run_times": {"this_calculation": ["VASP, PBEsol-1/2 ground state and band-edge search, with the coarser runs that choose the correction (4 atoms, 108 k-points): 63 s on 16 vCPUs (AMD EPYC)."]}}